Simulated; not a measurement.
{"formula": "Cu3Mg(OH)6Cl2", "space_group": "P-3m1", "property": "sound and Debye temperature", "units": {"longitudinal speed of sound": "km/s", "transverse speed of sound": "km/s", "Debye temperature": "K"}, "notes": ["The starting structure is a measured one from the Crystallography Open Database, with 18 atoms in the primitive cell.", "The ground states with a U are in r²SCAN+U+rVV10 (U = 3 eV on Cu).", "Each ground state has the lowest of a few collinear magnetic orders, which needn't be the real crystal's.", "A method without structure_from relaxed the crystal itself. Its time sums all of its runs on this crystal, with any search of magnetic orders. A method with structure_from starts from that ground state, whose runs its time leaves out, and so does one with relaxed_again_from, which then relaxes the crystal by its own method. Runs on elements and free atoms, which many crystals share, are mostly left out too. Machines differ, so like runs' times can differ severalfold. K-points are counted before symmetry."], "calculated": {"the local density approximation": [{"method": "LDA, from the elastic constants", "program": "our DFT code", "structure_from": "LDA", "calculation": "Christoffel's equation for sound", "magnetic_order_of_its_ground_state": "antiferromagnetic", "notes": ["LDA has no long-range dispersion forces, so any speed that rests on contacts between neutral layers, chains or molecules is unsure."], "values": {"longitudinal speed of sound": 5.18, "transverse speed of sound": 2.88, "Debye temperature": 440}, "vCPU_hours": 28, "longest_run": "Our DFT code, LDA relaxation in a fixed cell for the elastic constants (36 atoms, 360 k-points, spin-polarised, 8 steps): 29 min on 16 vCPUs (Intel Xeon)"}], "GGAs": [{"method": "AM05, from the elastic constants", "program": "VASP 6.6.1", "structure_from": "AM05", "calculation": "Christoffel's equation for sound", "magnetic_order_of_its_ground_state": "antiferromagnetic", "notes": ["AM05 has no long-range dispersion forces, so any speed that rests on contacts between neutral layers, chains or molecules is unsure."], "values": {"longitudinal speed of sound": 4.84, "transverse speed of sound": 2.74, "Debye temperature": 405}}, {"method": "BLYP, from the elastic constants", "program": "our DFT code", "structure_from": "BLYP", "calculation": "Christoffel's equation for sound", "magnetic_order_of_its_ground_state": "antiferromagnetic", "notes": ["BLYP has no long-range dispersion forces, so any speed that rests on contacts between neutral layers, chains or molecules is unsure."], "values": {"longitudinal speed of sound": 4.66, "transverse speed of sound": 2.61, "Debye temperature": 373}, "vCPU_hours": 3.9, "longest_run": "Our DFT code, BLYP relaxation in a fixed cell for the elastic constants (36 atoms, 144 k-points, spin-polarised, 4 steps): 3.1 min on 16 vCPUs (Intel Xeon)"}, {"method": "PBE, from the elastic constants", "program": "our DFT code", "structure_from": "PBE", "calculation": "Christoffel's equation for sound", "magnetic_order_of_its_ground_state": "antiferromagnetic", "notes": ["PBE has no long-range dispersion forces, so any speed that rests on contacts between neutral layers, chains or molecules is unsure."], "values": {"longitudinal speed of sound": 4.78, "transverse speed of sound": 2.69, "Debye temperature": 392}, "vCPU_hours": 3.6, "longest_run": "Our DFT code, PBE relaxation in a fixed cell for the elastic constants (36 atoms, 144 k-points, spin-polarised, 4 steps): 3.0 min on 16 vCPUs (Intel Xeon)"}, {"method": "PBEsol, from the elastic constants", "program": "our DFT code", "structure_from": "PBEsol", "calculation": "Christoffel's equation for sound", "magnetic_order_of_its_ground_state": "antiferromagnetic", "notes": ["PBEsol has no long-range dispersion forces, so any speed that rests on contacts between neutral layers, chains or molecules is unsure."], "values": {"longitudinal speed of sound": 4.99, "transverse speed of sound": 2.8, "Debye temperature": 419}, "vCPU_hours": 4.1, "longest_run": "Our DFT code, PBEsol relaxation in a fixed cell for the elastic constants (36 atoms, 144 k-points, spin-polarised, 5 steps): 3.1 min on 16 vCPUs (Intel Xeon)"}, {"method": "revPBE, from the elastic constants", "program": "our DFT code", "structure_from": "revPBE", "calculation": "Christoffel's equation for sound", "magnetic_order_of_its_ground_state": "antiferromagnetic", "notes": ["revPBE has no long-range dispersion forces, so any speed that rests on contacts between neutral layers, chains or molecules is unsure."], "values": {"longitudinal speed of sound": 4.55, "transverse speed of sound": 2.58, "Debye temperature": 368}, "vCPU_hours": 4.5, "longest_run": "Our DFT code, revPBE relaxation in a fixed cell for the elastic constants (36 atoms, 144 k-points, spin-polarised, 4 steps): 3.9 min on 16 vCPUs (Intel Xeon)"}, {"method": "RPBE, from the elastic constants", "program": "our DFT code", "structure_from": "RPBE", "calculation": "Christoffel's equation for sound", "magnetic_order_of_its_ground_state": "antiferromagnetic", "notes": ["RPBE has no long-range dispersion forces, so any speed that rests on contacts between neutral layers, chains or molecules is unsure."], "values": {"longitudinal speed of sound": 4.48, "transverse speed of sound": 2.55, "Debye temperature": 360}, "vCPU_hours": 3.3, "longest_run": "Our DFT code, RPBE relaxation in a fixed cell for the elastic constants (36 atoms, 144 k-points, spin-polarised, 4 steps): 1.7 min on 16 vCPUs (AMD EPYC)"}], "GGAs with dispersion forces": [{"method": "BEEF-vdW, from the elastic constants", "program": "VASP 6.6.1", "structure_from": "BEEF-vdW", "calculation": "Christoffel's equation for sound", "magnetic_order_of_its_ground_state": "ferromagnetic, undecided", "values": {"longitudinal speed of sound": 4.65, "transverse speed of sound": 2.67, "Debye temperature": 382}}, {"method": "optB86b-vdW, from the elastic constants", "program": "VASP 6.6.1", "structure_from": "optB86b-vdW", "calculation": "Christoffel's equation for sound", "magnetic_order_of_its_ground_state": "ferromagnetic, undecided", "values": {"longitudinal speed of sound": 5.0, "transverse speed of sound": 2.83, "Debye temperature": 420}}, {"method": "optB88-vdW, from the elastic constants", "program": "VASP 6.6.1", "structure_from": "optB88-vdW", "calculation": "Christoffel's equation for sound", "magnetic_order_of_its_ground_state": "ferromagnetic, undecided", "values": {"longitudinal speed of sound": 5.0, "transverse speed of sound": 2.81, "Debye temperature": 416}}, {"method": "PBE+D3, from the elastic constants", "program": "our DFT code", "structure_from": "PBE+D3", "calculation": "Christoffel's equation for sound", "magnetic_order_of_its_ground_state": "antiferromagnetic", "values": {"longitudinal speed of sound": 4.97, "transverse speed of sound": 2.82, "Debye temperature": 419}, "vCPU_hours": 3.2, "longest_run": "Our DFT code, PBE+D3 relaxation in a fixed cell for the elastic constants (36 atoms, 128 k-points, spin-polarised, 4 steps): 1.9 min on 16 vCPUs (AMD EPYC)"}, {"method": "rev-vdW-DF2, from the elastic constants", "program": "VASP 6.6.1", "structure_from": "rev-vdW-DF2", "calculation": "Christoffel's equation for sound", "magnetic_order_of_its_ground_state": "ferromagnetic, undecided", "values": {"longitudinal speed of sound": 4.96, "transverse speed of sound": 2.81, "Debye temperature": 416}}, {"method": "revPBE+D3, from the elastic constants", "program": "our DFT code", "structure_from": "revPBE+D3", "calculation": "Christoffel's equation for sound", "magnetic_order_of_its_ground_state": "antiferromagnetic", "values": {"longitudinal speed of sound": 4.95, "transverse speed of sound": 2.84, "Debye temperature": 422}, "vCPU_hours": 2.9, "longest_run": "Our DFT code, revPBE+D3 relaxation in a fixed cell for the elastic constants (36 atoms, 128 k-points, spin-polarised, 5 steps): 1.9 min on 16 vCPUs (AMD EPYC)"}, {"method": "rVV10, from the elastic constants", "program": "VASP 6.6.1", "structure_from": "rVV10", "calculation": "Christoffel's equation for sound", "magnetic_order_of_its_ground_state": "ferrimagnetic, undecided", "values": {"longitudinal speed of sound": 5.03, "transverse speed of sound": 2.8, "Debye temperature": 413}, "notes_on_the_results": {"notes": ["Its ground state is ferrimagnetic by opposed spins, unequal in size or number, on sites that are all alike in the starting structure."]}}, {"method": "vdW-DF-cx, from the elastic constants", "program": "VASP 6.6.1", "structure_from": "vdW-DF-cx", "calculation": "Christoffel's equation for sound", "magnetic_order_of_its_ground_state": "ferromagnetic, undecided", "values": {"longitudinal speed of sound": 5.0, "transverse speed of sound": 2.84, "Debye temperature": 423}}, {"method": "vdW-DF2, from the elastic constants", "program": "VASP 6.6.1", "structure_from": "vdW-DF2", "calculation": "Christoffel's equation for sound", "magnetic_order_of_its_ground_state": "ferrimagnetic, undecided", "values": {"longitudinal speed of sound": 4.84, "transverse speed of sound": 2.71, "Debye temperature": 388}, "notes_on_the_results": {"notes": ["Its ground state is ferrimagnetic by opposed spins, unequal in size or number, on sites that are all alike in the starting structure."]}}, {"method": "vdW-DF3-opt2, from the elastic constants", "program": "VASP 6.6.1", "structure_from": "vdW-DF3-opt2", "calculation": "Christoffel's equation for sound", "magnetic_order_of_its_ground_state": "ferromagnetic, undecided", "values": {"longitudinal speed of sound": 4.98, "transverse speed of sound": 2.83, "Debye temperature": 420}}], "meta-GGAs": [{"method": "LAK, from the elastic constants", "program": "VASP 6.6.1", "structure_from": "LAK", "calculation": "Christoffel's equation for sound", "magnetic_order_of_its_ground_state": "ferromagnetic, undecided", "notes": ["LAK has no long-range dispersion forces, so any speed that rests on contacts between neutral layers, chains or molecules is unsure."], "values": {"longitudinal speed of sound": 5.21, "transverse speed of sound": 2.93, "Debye temperature": 429}}, {"method": "MS2, from the elastic constants", "program": "VASP 6.6.1", "structure_from": "MS2", "calculation": "Christoffel's equation for sound", "magnetic_order_of_its_ground_state": "ferromagnetic, undecided", "notes": ["MS2 has no long-range dispersion forces, so any speed that rests on contacts between neutral layers, chains or molecules is unsure."], "values": {"longitudinal speed of sound": 5.01, "transverse speed of sound": 2.86, "Debye temperature": 422}}, {"method": "revTPSS, from the elastic constants", "program": "VASP 6.6.1", "structure_from": "revTPSS", "calculation": "Christoffel's equation for sound", "magnetic_order_of_its_ground_state": "ferromagnetic, undecided", "notes": ["revTPSS has no long-range dispersion forces, so any speed that rests on contacts between neutral layers, chains or molecules is unsure."], "values": {"longitudinal speed of sound": 4.93, "transverse speed of sound": 2.8, "Debye temperature": 414}}, {"method": "r²SCAN+D3, from the elastic constants", "program": "our DFT code", "structure_from": "r²SCAN+D3", "calculation": "Christoffel's equation for sound", "magnetic_order_of_its_ground_state": "ferromagnetic, undecided", "values": {"longitudinal speed of sound": 5.15, "transverse speed of sound": 2.93, "Debye temperature": 436}, "vCPU_hours": 0.32, "longest_run": "Our DFT code, r²SCAN+D3 relaxation in a fixed cell for the elastic constants (18 atoms, 5×5×5 k-mesh, spin-polarised, 5 steps): 20 s on 16 vCPUs (AMD EPYC)"}, {"method": "r²SCAN+D4, from the elastic constants", "program": "our DFT code", "structure_from": "r²SCAN+D4", "calculation": "Christoffel's equation for sound", "magnetic_order_of_its_ground_state": "ferromagnetic, undecided", "values": {"longitudinal speed of sound": 5.14, "transverse speed of sound": 2.92, "Debye temperature": 434}, "vCPU_hours": 0.52, "longest_run": "Our DFT code, r²SCAN+D4 relaxation in a fixed cell for the elastic constants (18 atoms, 5×5×5 k-mesh, spin-polarised, 5 steps): 64 s on 16 vCPUs (Intel Xeon)"}, {"method": "r²SCAN+rVV10, from the elastic constants", "program": "our DFT code", "structure_from": "r²SCAN+rVV10", "calculation": "Christoffel's equation for sound", "magnetic_order_of_its_ground_state": "ferromagnetic, undecided", "values": {"longitudinal speed of sound": 5.16, "transverse speed of sound": 2.92, "Debye temperature": 435}, "vCPU_hours": 0.44, "longest_run": "Our DFT code, r²SCAN+rVV10 relaxation in a fixed cell for the elastic constants (18 atoms, 5×5×5 k-mesh, spin-polarised, 5 steps): 25 s on 16 vCPUs (AMD EPYC)"}, {"method": "r²SCAN, from the elastic constants", "program": "our DFT code", "structure_from": "r²SCAN", "calculation": "Christoffel's equation for sound", "magnetic_order_of_its_ground_state": "ferromagnetic, undecided", "notes": ["r²SCAN has no long-range dispersion forces, so any speed that rests on contacts between neutral layers, chains or molecules is unsure."], "values": {"longitudinal speed of sound": 5.05, "transverse speed of sound": 2.87, "Debye temperature": 424}, "vCPU_hours": 0.56, "longest_run": "Our DFT code, r²SCAN relaxation in a fixed cell for the elastic constants (18 atoms, 5×5×5 k-mesh, spin-polarised, 4 steps): 44 s on 16 vCPUs (Intel Xeon)"}, {"method": "r²SCAN, from the elastic constants", "program": "VASP 6.6.1", "structure_from": "r²SCAN", "calculation": "Christoffel's equation for sound", "magnetic_order_of_its_ground_state": "ferromagnetic, undecided", "notes": ["r²SCAN has no long-range dispersion forces, so any speed that rests on contacts between neutral layers, chains or molecules is unsure."], "values": {"longitudinal speed of sound": 5.08, "transverse speed of sound": 2.9, "Debye temperature": 429}}, {"method": "SCAN, from the elastic constants", "program": "VASP 6.6.1", "structure_from": "SCAN", "calculation": "Christoffel's equation for sound", "magnetic_order_of_its_ground_state": "ferromagnetic, undecided", "notes": ["SCAN has no long-range dispersion forces, so any speed that rests on contacts between neutral layers, chains or molecules is unsure."], "values": {"longitudinal speed of sound": 5.08, "transverse speed of sound": 2.92, "Debye temperature": 431}}], "functionals with a Hubbard U": [{"method": "r²SCAN+U+rVV10, from the elastic constants", "program": "our DFT code", "structure_from": "r²SCAN+U+rVV10", "calculation": "Christoffel's equation for sound", "magnetic_order_of_its_ground_state": "ferromagnetic, undecided", "values": {"longitudinal speed of sound": 5.17, "transverse speed of sound": 2.95, "Debye temperature": 438}, "vCPU_hours": 0.27, "longest_run": "Our DFT code, r²SCAN+U+rVV10 relaxation in a fixed cell for the elastic constants (18 atoms, 5×5×5 k-mesh, spin-polarised, 4 steps): 74 s on 4 vCPUs (Intel Xeon 6975P-C)"}], "hybrid functionals": [{"method": "B3LYP, from the polycrystal's moduli", "program": "our DFT code", "structure_from": "B3LYP", "calculation": "small strains in a hybrid", "magnetic_order_of_its_ground_state": "ferromagnetic, undecided", "notes": ["Our DFT code strained the relaxed crystal in B3LYP. Its stresses aren't corrected for its coarse k-mesh, since we make no such correction for a magnetic insulator."], "values": {"Debye temperature": 410}, "vCPU_hours": 1.3, "longest_run": "Our DFT code, B3LYP relaxation in a fixed cell for the elastic constants (18 atoms, 36 k-points, spin-polarised, 5 steps): 86 s on 16 vCPUs (Intel Xeon)"}, {"method": "HSE06+D3, from the polycrystal's moduli", "program": "our DFT code", "structure_from": "HSE06+D3", "calculation": "small strains in HSE06", "magnetic_order_of_its_ground_state": "ferromagnetic, undecided", "notes": ["Our DFT code strained the relaxed crystal in HSE06+D3. Its stresses aren't corrected for its coarse k-mesh, since we make no such correction for a magnetic insulator."], "values": {"Debye temperature": 450}, "vCPU_hours": 1.6, "longest_run": "Our DFT code, HSE06+D3 relaxation in a fixed cell for the elastic constants (18 atoms, 36 k-points, spin-polarised, 4 steps): 1.9 min on 16 vCPUs (Intel Xeon)"}, {"method": "HSEsol, from the polycrystal's moduli", "program": "our DFT code", "structure_from": "HSEsol", "calculation": "small strains in a hybrid", "magnetic_order_of_its_ground_state": "ferromagnetic, undecided", "notes": ["Our DFT code strained the relaxed crystal in HSEsol. Its stresses aren't corrected for its coarse k-mesh, since we make no such correction for a magnetic insulator."], "values": {"Debye temperature": 445}, "vCPU_hours": 7.6, "longest_run": "Our DFT code, HSEsol relaxation in a fixed cell for the elastic constants (18 atoms, 36 k-points, spin-polarised, 7 steps): 9.5 min on 16 vCPUs (Intel Xeon)"}, {"method": "PBE0, from the polycrystal's moduli", "program": "our DFT code", "structure_from": "PBE0", "calculation": "small strains in a hybrid", "magnetic_order_of_its_ground_state": "ferromagnetic, undecided", "notes": ["Our DFT code strained the relaxed crystal in PBE0. Its stresses aren't corrected for its coarse k-mesh, since we make no such correction for a magnetic insulator."], "values": {"Debye temperature": 426}, "vCPU_hours": 2.2, "longest_run": "Our DFT code, PBE0 relaxation in a fixed cell for the elastic constants (18 atoms, 36 k-points, spin-polarised, 5 steps): 2.5 min on 16 vCPUs (Intel Xeon)"}, {"method": "r²SCAN0, from the polycrystal's moduli", "program": "our DFT code", "structure_from": "r²SCAN0", "calculation": "small strains in a hybrid", "magnetic_order_of_its_ground_state": "ferromagnetic, undecided", "notes": ["Our DFT code strained the relaxed crystal in r²SCAN0. Its stresses aren't corrected for its coarse k-mesh, since we make no such correction for a magnetic insulator."], "values": {"Debye temperature": 440}, "vCPU_hours": 1.3, "longest_run": "Our DFT code, r²SCAN0 relaxation in a fixed cell for the elastic constants (18 atoms, 36 k-points, spin-polarised, 5 steps): 87 s on 16 vCPUs (AMD EPYC)"}, {"method": "r²SCANh, from the polycrystal's moduli", "program": "our DFT code", "structure_from": "r²SCANh", "calculation": "small strains in a hybrid", "magnetic_order_of_its_ground_state": "ferromagnetic, undecided", "notes": ["Our DFT code strained the relaxed crystal in r²SCANh. Its stresses aren't corrected for its coarse k-mesh, since we make no such correction for a magnetic insulator."], "values": {"Debye temperature": 437}, "vCPU_hours": 1.7, "longest_run": "Our DFT code, r²SCANh relaxation in a fixed cell for the elastic constants (18 atoms, 36 k-points, spin-polarised, 6 steps): 2.0 min on 16 vCPUs (AMD EPYC)"}]}, "without_a_value": [{"methods": ["Christoffel's equation for sound, on OFR2 in VASP"], "why": "Our set-up doesn't run it: It has no ground state to start from."}]}